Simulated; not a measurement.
{"formula": "BaTe", "space_group": "Fm-3m", "property": "relaxed structure and ground state", "method": {"name": "optB86b-vdW", "program": "VASP 6.6.1", "in_general": "The crystal is relaxed with density functional theory in VASP, a plane-wave PAW code, using optB86b-vdW, a nonlocal van der Waals functional, with spin. DFT starts from a learned potential's guess (PET-MAD or PET-OMat) where that lies near the starting structure, and from the starting structure too where the guess goes far. A few collinear magnetic orders are tried wherever a moment survives, and the relaxation keeps the starting symmetry unless such an order lowers it. All this is at 0 K, for perfectly ordered crystals, without zero-point energy, spin–orbit coupling or a Hubbard U. VASP gives the energies, forces and stresses, and our own optimiser moves the atoms and the cell, with the stress corrected for the finite cutoff.", "caveats": ["Spin–orbit coupling, which is left out, may narrow this gap. In our tests on 257 tellurides, pooled over methods from PBE and r²SCAN to hybrids and G₀W₀, it took 0.2 eV off the gap in the median, and up to 0.6."]}, "structure": {"cell": {"a": 6.988}, "sites": [["Ba", "4a", 0, 0, 0], ["Te", "4b", 0.5, 0.5, 0.5]], "relaxed_in": "optB86b-vdW", "starting_structure": "a measured one from the Crystallography Open Database", "before_relaxation": {"space_group": "Fm-3m", "cell": {"a": 6.986}, "sites": [["Ba", "4a", 0, 0, 0], ["Te", "4b", 0.5, 0.5, 0.5]]}}, "values": {"volume_Å3_per_atom": 42.66, "density_g_per_cm3": 5.16, "formation_energy_eV_per_atom": -1.854, "band_gap_eV": 1.56, "least_direct_gap_eV": 1.92, "magnetic_order": "none"}, "measured": ["Measured at an unlisted temperature: a = 6.986 Å (Wyckoff, Crystal Structures, volume 1, 1963; COD 9008602). The relaxed volume is 0.1% larger."], "notes_on_the_results": {"notes": ["Relaxed BaTe: space group Fm-3m, 2 atoms in the primitive cell, 42.66 Å³ per atom, 5.16 g/cm³", "Neighbours: Ba has 6 Te at 3.49 Å [BaTe₆ octahedron]. Te has 6 Ba at 3.49 Å.", "Formation energy: −1.854 eV per atom, from bcc Ba (space group Im-3m) and trigonal Te (space group P3_121).", "Magnetism: no moments survive from a start with parallel spins.", "Band gap (optB86b-vdW): 1.56 eV, indirect, from Γ to X. The least direct gap is 1.92 eV, at X. Spin–orbit coupling, which is left out, may narrow this gap. In our tests on 257 tellurides, pooled over methods from PBE and r²SCAN to hybrids and G₀W₀, it took 0.2 eV off the gap in the median, and up to 0.6."]}, "run_times": {"this_calculation": ["VASP, optB86b-vdW single point (2 atoms, 4×4×4 k-mesh, spin-polarised, light settings): 15 s on 16 vCPUs (Intel Xeon).", "The learned potential PET-OMat, finite-difference Hessian to precondition DFT's relaxation, 2 runs (2 atoms): 7 s each on 4 vCPUs (AMD EPYC).", "VASP, optB86b-vdW relaxation, 2 runs (2 atoms): 37 s (6×6×6 k-mesh, 3 steps) and 38 s (4×4×4 k-mesh, 4 steps) on 16 vCPUs (Intel Xeon).", "VASP, optB86b-vdW single point with band energies (2 atoms, 5×5×5 k-mesh, bands at 59 k-points): 29 s on 16 vCPUs (Intel Xeon).", "Together these used 33 vCPU-minutes."]}}